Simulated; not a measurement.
{"material": "amorphous Zn₆₈In₃₂ oxide", "nominal_atomic_percent": {"In": 14.81, "O": 53.7, "Zn": 31.48}, "how_its_cells_were_made": "The learned potential PET-MAD-S 1.6 cooled 6 melts of about 99 atoms (starting temperature 2700 to 3300 K) at 59 to 73 K/ps, with its pressure corrected to DFT's, to 45% of their starting temperature, and then to 300 K in a few ps. VASP, in r²SCAN+rVV10 without spin, then relaxed each glass's atoms and volume at 0 K. Springs kept the hot anions from pairing. So fast a quench leaves more disorder than a real glass has, and the composition may really crystallise or unmix.", "cell": "Number 2 of 6. One cell's values scatter about the glass's.", "atoms_in_the_cell": {"In": 16, "O": 56, "Zn": 32}, "structure": {"method": "A learned potential's quench, last relaxed in r²SCAN+rVV10 by our DFT code.", "cubic_cell_side_angstrom": 10.84, "positions_angstrom": {"In": [[0.57, 2.37, 10.57], [9.02, 2.02, 8.04], [6.92, 2.22, 5.58], [8.82, 4.69, 10.7], [10.33, 9.34, 7.33], [6.89, 3.83, 2.53], [10.38, 1.1, 5.19], [7.57, 8.18, 5.38], [1.22, 7.81, 3.76], [2.75, 9.89, 9.29], [6.16, 4.61, 7.82], [3.32, 5.04, 9.5], [5.22, 7.93, 7.74], [0.96, 5.42, 1.23], [9.61, 2.38, 2.39], [5.12, 9.82, 0.45]], "O": [[1.6, 5.4, 8.18], [6.41, 1.81, 3.6], [9.9, 7.33, 8.08], [9.35, 10.67, 8.59], [7.89, 8.03, 10.72], [10.54, 3.75, 1.15], [0.86, 10.59, 6.19], [4.32, 0.51, 9.9], [2.15, 6.44, 10.71], [5.21, 4.87, 3.22], [5.92, 0.8, 6.85], [5.47, 8.04, 1.68], [9.89, 1.08, 0.58], [4.72, 5.66, 0.18], [3.08, 7.29, 2.93], [4.95, 2.61, 1.18], [4.35, 5.93, 7.83], [1.85, 1.31, 1.25], [6.68, 9.31, 3.9], [3.33, 1.62, 6.92], [7.34, 5.63, 9.27], [7.77, 2.9, 0.81], [9.98, 3.45, 9.28], [4.11, 10.49, 2.33], [5.63, 7.28, 5.76], [0.36, 2.59, 3.87], [3.59, 9.56, 4.93], [2.61, 4.64, 5.19], [5.47, 3.86, 5.88], [3.82, 9.48, 7.55], [7.88, 6.14, 4.68], [2.46, 4.37, 2.3], [0.18, 6.03, 3.19], [3.04, 9.12, 0.31], [8.53, 0.94, 6.19], [10.33, 6.19, 10.71], [7.88, 5.5, 1.61], [2.38, 3.37, 10.27], [10.49, 4.97, 6.0], [5.27, 8.28, 9.76], [1.27, 0.67, 9.34], [5.05, 3.38, 9.07], [9.66, 8.47, 5.51], [1.55, 7.34, 5.77], [3.3, 1.83, 4.02], [9.29, 0.52, 3.38], [8.46, 3.41, 3.9], [7.89, 3.59, 7.0], [6.98, 10.57, 1.26], [1.11, 9.81, 3.23], [9.13, 8.2, 2.5], [1.27, 8.72, 8.39], [7.26, 8.73, 7.49], [7.29, 1.39, 9.24], [0.11, 9.32, 0.68], [0.05, 2.33, 6.95]], "Zn": [[0.75, 6.95, 9.24], [4.77, 1.6, 8.29], [6.28, 6.82, 10.8], [3.4, 1.86, 0.11], [3.66, 3.01, 5.57], [10.11, 9.92, 2.4], [6.19, 2.66, 10.46], [3.62, 7.3, 0.92], [8.16, 7.49, 8.88], [4.76, 1.39, 2.73], [3.38, 5.55, 3.67], [10.52, 10.47, 10.11], [8.03, 0.84, 0.13], [8.71, 4.56, 5.48], [5.9, 5.61, 4.89], [1.55, 1.22, 7.46], [2.66, 0.0, 3.86], [8.98, 6.3, 3.02], [7.33, 0.13, 3.22], [1.89, 10.18, 1.39], [9.67, 7.85, 0.57], [4.37, 10.81, 6.14], [2.68, 5.93, 6.65], [2.0, 2.53, 2.75], [4.72, 8.8, 3.43], [10.44, 6.82, 6.26], [0.74, 4.44, 4.48], [2.27, 9.03, 6.4], [4.23, 4.38, 1.47], [7.32, 8.56, 1.9], [7.33, 10.64, 7.87], [0.25, 4.15, 7.71]]}}, "density": {"method": "The volume that VASP's r²SCAN+rVV10 gave after the learned potential's quench.", "known_error": "It was 4% from the measured density (root mean square) in 45 oxide glasses and dense films.", "g_per_cm3": 6.29}, "thermal_conductivity": {"method": "Calculated by the harmonic theory of Allen and Feldman, in r²SCAN+rVV10 without spin, by our plane-wave PAW DFT code. That relaxed the cell's atoms again at its volume, to 0.003 eV/Å, and found its force constants by perturbation theory, at 500 eV and Γ. They were interpolated to 4×4×4 wavevectors, with the long-ranged forces of the Born charges. A mode's diffusivity sums its couplings to the others by the heat flux, and we gave that sum's delta function a Gaussian's standard deviation of 0.9 meV, which is four spacings of the lower half of the modes. The modes have Bose–Einstein statistics, and the structure is frozen at every temperature. Anharmonicity, the long free paths of sound waves, any electrons' heat and a film's interfaces are left out.", "known_error": "It usually reads low, and it failed its check on films. For about 55 bulk oxide glasses at room temperature, it gave a median 0.8 of the measured value, and 0.65 to 1.1 for eight in ten. About a quarter of those were measured as diffusivities, which we multiplied by our own heat capacities. For 19 oxide and nitride films the median was 0.8 too, but that range was 0.5 to 1.6, and it predicted the changes between one laboratory's films no better than assuming none. In–Zn and In–Ga–Zn oxides read 0.45 to 0.75, and no oxide of Hf or Zr could be checked. Other temperatures are nearly unchecked, and the cold values can be much lower still, as Si₃N₄'s was at 100 K.", "at_300_k_w_per_m_k": 0.836, "along_x_y_and_z_at_300_k_w_per_m_k": [0.864, 0.783, 0.86], "by_temperature_w_per_m_k": {"100 K": 0.494, "150 K": 0.636, "200 K": 0.73, "250 K": 0.793, "300 K": 0.836, "400 K": 0.886, "500 K": 0.912, "600 K": 0.927}}, "dielectric_response": {"method": "Perturbation theory in r²SCAN+rVV10 by our DFT code, on a shifted 2×2×2 mesh, with the ions' part from the harmonic modes at Γ. One soft mode can dominate that part in a cell.", "known_error": "These weren't themselves checked against measurements. In 356 oxide cells both constants were a median 2% above those of a method in VASP, whose static constant erred by about 25% against measured oxides. That one was 1.6 to 1.8 times too high for five of nine films with much La or Zr, and only 0.4 to 0.6 of the four highest measured constants, those of Nb₂O₅, SrTa₂O₆, LaLuO₃ and a bismuth borate.", "electronic_dielectric_constant": 4.63, "static_dielectric_constant": 14.5, "mean_born_charges_e": {"In": 3.2, "O": -2.14, "Zn": 2.14}}, "run_times": ["r²SCAN+rVV10 relaxation, perturbation theory with a field and Allen–Feldman sums in our DFT code (104 atoms): 826 s on 16 vCPUs (AMD EPYC)."]}